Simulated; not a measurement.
{"formula": "Sc4InGaO", "space_group": "Cmcm", "property": "electric field gradients and quadrupole couplings", "method": {"name": "r²SCAN", "program": "dft", "known_error": "In our tests on 74 crystals, 83 quadrupole couplings of various elements lay typically 10% from the measured ones, and within 25% four times in five, though small ones can be far off."}, "notes": ["The gradients are for atoms at rest. Vzz is the tensor's principal value of largest size. A coupling is the size of eQVzz/h, for the isotope's tabulated quadrupole moment Q (Stone, IAEA, INDC(NDS)-0833, 2021). A site's number counts its element's sites in the structure's order.", "Spin–orbit coupling is left out, which can move the gradients at and beside In. In our tests it moved some heavy elements' by next to nothing, and Bi's in Bi₂Se₃ by over half."], "caution": "Some of these results are doubtful; see the notes after them.", "values": {"sites": {"Sc1": {"Vzz_1e21_V_per_m2": 1.3, "asymmetry": 0.92, "isotope": "45Sc", "quadrupole_coupling_size_MHz": 6.89, "highest_NQR_line_MHz": 1.34}, "Sc2": {"Vzz_1e21_V_per_m2": 0.65, "asymmetry": 0.13, "isotope": "45Sc", "quadrupole_coupling_size_MHz": 3.45, "highest_NQR_line_MHz": 0.737}, "Sc3": {"Vzz_1e21_V_per_m2": -2.89, "asymmetry": 0.33, "isotope": "45Sc", "quadrupole_coupling_size_MHz": 15.4, "highest_NQR_line_MHz": 3.26}, "In": {"Vzz_1e21_V_per_m2": -2.58, "asymmetry": 0.13, "isotope": "115In", "quadrupole_coupling_size_MHz": 48.2, "highest_NQR_line_MHz": 8.02}, "Ga": {"Vzz_1e21_V_per_m2": -2.17, "asymmetry": 0.07, "Vzz_axis": "along b (towards a neighbouring Sc)", "isotope": "69Ga", "quadrupole_coupling_size_MHz": 8.96, "highest_NQR_line_MHz": 4.48}, "O": {"Vzz_1e21_V_per_m2": 3.2, "asymmetry": 0.01, "isotope": "17O", "quadrupole_coupling_size_MHz": 1.98, "highest_NQR_line_MHz": 0.595}}}, "structure": {"cell": {"a": 6.028, "b": 15.002, "c": 6.035}, "sites": [["Sc", "4c", 0, 0.0793, 0.25], ["Sc", "4c", 0, 0.4102, 0.25], ["Sc", "8d", 0.25, 0.25, 0], ["In", "4c", 0, 0.6068, 0.25], ["Ga", "4c", 0, 0.885, 0.25], ["O", "4c", 0, 0.2519, 0.25]], "relaxed_in": "r²SCAN", "starting_structure": "a calculated one from the Alexandria database"}, "ground_state": {"method": "r²SCAN", "program": "dft", "energy_above_hull_meV_per_atom": 63, "magnetic_order": "none"}, "notes_on_the_results": {"notes": ["By Löwdin's projections, Ga's p orbital along the axis of Vzz holds 1.03 electrons, and the two across it 0.97 each on average. These counts move charge from anions to cations, so they compare only between sites with like neighbours, and to about 0.03 electron. In our tests an imbalance of under 0.2 electron followed the gradient poorly.", "At Sc1, Sc2, Sc3, In and O, a coarser mesh of k-points may change the gradient by up to a quarter, or by 0.04 × 10²¹ V/m² where it is small.", "Where the asymmetry is near 1, Vzz's sign and axis say little.", "The remaining notes are on the crystal's structure and ground state.", "The ground state's bands, in r²SCAN, touch or overlap only slightly, and that functional can close a real gap."]}, "run_times": {"this_property": ["r²SCAN single point with electric field gradients, 2 runs (14 atoms): 13 s (864 k-points) and 16 s (320 k-points) on 16 vCPUs.", "r²SCAN single point (14 atoms, 320 k-points): 24 s on 16 vCPUs (Intel Xeon).", "Together these used 14 vCPU-minutes."]}}